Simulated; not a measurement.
{"formula": "K4CePa3N8", "space_group": "R-3m", "property": "magnetic ground state among collinear orders", "method": {"name": "r²SCAN", "program": "dft", "known_error": "On metals with no moment on V to Ni or in an f shell in our tests, it told rightly whether a magnet has a net moment or is an antiferromagnet in 4 of 7, gave moments to 7 of 18 that have no magnetic order, and made weak magnets' moments several times too large. Its competing phases and elements may have used any of our builds. Put on one zero, their energies agreed within 0.13 meV per atom in nine of ten, but about one magnetic run in fifty ended in another state."}, "notes": ["The moments are spins alone, and a site's is that within a sphere whose radius is about 0.4 of its atom's shortest bond.", "A label such as N1 counts that element's sites, in the structure's order.", "The values with spin–orbit coupling rest on a further run, with no atom moved and the spins started along c. All the others leave it out.", "Few compounds of Pa have been made, so a missing competing phase is likelier than usual.", "r²SCAN leaves the 4f electron of trivalent Ce at the Fermi level, which can make an insulator a metal. A partly filled 4f shell has several states in r²SCAN, and a calculation can end in one that is up to 0.1 eV per atom above the lowest."], "caution": "Some of these results are doubtful; see the notes after them.", "structure": {"cell": {"a": 7.184, "c": 19.182}, "sites": [["K", "3a", 0, 0, 0], ["K", "9e", 0.5, 0, 0], ["Ce", "3b", 0, 0, 0.5], ["Pa", "9d", 0.5, 0, 0.5], ["N", "6c", 0, 0, 0.2224], ["N", "18h", 0.1611, 0.8389, 0.1119]], "relaxed_in": "r²SCAN", "starting_structure": "a calculated one from the Alexandria database"}, "values": {"magnetic_order": "ferromagnetic", "kind_of_order_is_decided_in_this_method": false, "net_moment_μB_per_formula_unit": 0.89, "magnetisation_T": 0.036, "site_moments_μB": {"Ce": 0.06, "N1": 0.05, "N2": 0.1}, "spin_polarisation_at_fermi_level_percent": -64, "with_spin_orbit": {"net_spin_moment_μB_per_formula_unit": 0.0}, "without_it_on_the_same_k_points": {"net_spin_moment_μB_per_formula_unit": 0.81}, "list_of_orders": [{"order": "parallel spins", "energy_meV_per_magnetic_atom": 0}, {"order": "no moments", "energy_meV_per_magnetic_atom": 13.8}]}, "ground_state": {"method": "r²SCAN", "program": "dft", "energy_above_hull_meV_per_atom": 68}, "notes_on_the_results": {"notes": ["By their coarse meshes of k-points, the list's energies can be several meV off.", "The polarisation is averaged over about 0.1 eV, and is negative since it favours the minority spin.", "The magnetic order is undecided, since a rougher run with opposed spins, which are slight within the atomic spheres, ended near or below parallel spins and wasn't followed up. The values are for the lowest of the other states. DFT often gives a metal weak moments that the real one lacks, so this one's may not be real.", "No state is clearly lower than this one, of those found from five collinear starts. The list's distances and energies, per Ce, are from rougher runs with fewer k-points, on the structure relaxed from parallel spins. With the two compared states relaxed and with the full k-points, the best other state lies 12.3 meV per Ce higher. One rougher run, whose opposed spins are slight within the atomic spheres, ended 1.9 meV per Ce above parallel spins, and isn't counted among the other states. So parallel spins may lead by less or not at all.", "The ground state's Fermi level lies about 0.2 eV below a gap of about 1.5 eV, with 1 hole between them for every 16 atoms. It isn't a half-metal: the majority spin has a gap of 1.63 eV, but the Fermi level lies 0.06 eV below it. DFT can miss strong correlation in the 5f bands of protactinium, so the real states at the Fermi level may be quite different.", "Its states at the Fermi level have no value with spin–orbit coupling, since the ground state and the further runs with it and without it don't all have the same net moment, which may or may not be the coupling's doing.", "The moments vanish in a run with spin–orbit coupling, so the magnetic order that is given may exist only without it."]}}